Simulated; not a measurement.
{"formula": "Pd12Te", "space_group": "P-1", "property": "orbital make-up of the electronic states", "method": {"name": "r²SCAN, with Löwdin's projections of the states", "program": "our DFT code", "known_error": "In our tests on 61 crystals, our DFT code and VASP agreed within 0.05 eV on a centre and 1 point on a share nine times in ten, but another choice of orbitals often changes a share by 10 to 60% of itself, and typically moves a centre by 0.1 eV, or by 0.3 for an early metal's d and 0.7 for a metal's p."}, "notes": ["Our DFT code projects the states on free atoms' orbitals, made orthogonal by Löwdin's method, and our own script averages over energy, so counts and shares are approximate.", "A shell's centre is the mean energy of the middle 80% of its filled states, over all its element's atoms, and its marks are the means around their 10% and 90% points. Its count includes its share of the bonds, so a formally empty shell has one too.", "Energies are from the Fermi level, and states are counted down to −12 eV, or −17 for Te 5s and Te 5p. A shell may have gaps between its marks, so its centre is a mean and needn't be a level. Weight in a distant band can pull a mark far out, and the centre too.", "Densities of states are of both spins, and are converged to about 5%, except beside narrow peaks and in dips. Those at the Fermi level are averaged over about 0.1 eV, so beside a steep edge they take in its tail.", "The rest of the states lies in shells that aren't named, such as most elements' outer s, or in no orbital, as between the atoms. Most metals' empty p shells aren't projected on, so their neighbours' counts and shares take in part of that weight.", "These states are calculated without spin–orbit coupling, which would split Te 5p."], "caution": "The crystal's structure or ground state is in some doubt; see the notes after the results.", "structure": {"cell": {"a": 4.828, "b": 7.47, "c": 11.839, "alpha": 100.77, "beta": 105.8, "gamma": 90.94}, "sites": [["Pd", "2i", 0.125, 0.0568, 0.3206], ["Pd", "2i", 0.0261, 0.8663, 0.9062], ["Pd", "2i", 0.1626, 0.7874, 0.1306], ["Pd", "2i", 0.0684, 0.5998, 0.7147], ["Pd", "2i", 0.3045, 0.7103, 0.359], ["Pd", "2i", 0.2145, 0.5203, 0.9435], ["Pd", "2i", 0.3563, 0.4388, 0.1694], ["Pd", "2i", 0.2669, 0.2518, 0.7569], ["Pd", "2i", 0.5183, 0.367, 0.4017], ["Pd", "2i", 0.4055, 0.1735, 0.9815], ["Pd", "2i", 0.2988, -0.0261, 0.5617], ["Pd", "2i", 0.5456, 0.0945, 0.2066], ["Te", "2i", 0.1335, 0.2963, 0.5261]], "relaxed_in": "r²SCAN", "starting_structure": "a calculated one from the Open Quantum Materials Database"}, "values": {"filled_shells": {"Pd 4d": {"electrons_per_atom": 9.3, "centre_eV": -2.52, "lower_mark_eV": -4.5, "upper_mark_eV": -0.5}, "Te 5s": {"electrons_per_atom": 1.7, "centre_eV": -12.45, "lower_mark_eV": -13.6, "upper_mark_eV": -3.4}, "Te 5p": {"electrons_per_atom": 3.7, "centre_eV": -5.37, "lower_mark_eV": -6.8, "upper_mark_eV": -1.5}}, "states_at_the_fermi_level_per_eV_per_atom": 1.09, "mean_states_per_eV_per_atom_in_ranges_from_the_fermi_level": {"−1.5 to 0 eV": 1.71, "−0.3 to 0 eV": 1.53, "0 to 0.3 eV": 0.89, "0 to 1.5 eV": 0.43}, "shares_at_the_fermi_level_percent": {"Pd 4d": 90, "Te 5p": 3, "Te 5s": 1, "the rest": 6}, "states_at_the_fermi_level_per_eV_per_atom_of_its_element": {"Pd 4d": 1.06, "Te 5s": 0.091, "Te 5p": 0.43}}, "ground_state": {"method": "r²SCAN", "program": "our DFT code", "energy_above_hull_meV_per_atom": 17, "magnetic_order": "ferromagnetic", "kind_of_order_is_decided_in_this_method": false}, "notes_on_the_results": {"notes": ["Within 1.5 eV of the Fermi level the density of states, per eV and atom and averaged over about 0.1 eV, is highest (1.99) at −0.35 eV. Within 1.5 eV of the Fermi level it is lowest (0.23) at +1.45 eV.", "The remaining notes are on the crystal's structure and ground state.", "The crystal's relaxation moved far from the starting structure.", "The magnetic order is undecided, since the lowest states are too close to rank with confidence. DFT often gives a metal weak moments that the real one lacks, so this one's may not be real."]}, "run_times": {"this_property": ["Our DFT code, r²SCAN single point with density of states (26 atoms, 160 k-points, 756-point k-mesh for the density of states, spin-polarised): 15 min on 16 vCPUs (Intel Xeon)."]}}